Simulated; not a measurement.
{"formula": "K2MnP2S6", "space_group": "P2_1/c", "property": "lattice thermal conductivity", "of": {"temperature_K": 300}, "method": {"name": "the phonons' Boltzmann equation with three-phonon, four-phonon and isotope scattering but none by spins, and wave-like tunnelling between branches, on forces from r²SCAN+rVV10", "program": "The DFT code, phono3py 4.13 and FourPhonon 1.3, with our own scripts for the force constants", "known_error": "In our tests near 300 K, some in PBEsol, crystals that were too anharmonic for this method or had imaginary modes came out at 0.3 to 4 times the measured value."}, "notes": ["The crystal is taken as perfectly ordered, and any mixing of its elements on one kind of site, as in a solid solution, would usually lower the conductivity, and greatly if their masses differ widely.", "The forces are those of the antiferromagnetic state that was calculated, at 0 K. Heat that the spins carry is left out, and so is their scattering of phonons. That scattering would lower the lattice's part, above all where the spins are disordered. In our test at 300 K, MnF₂, MnO and MnTe, and NiO and Fe₂O₃ with a U, came out at 0.7 to 1.4 times their measured conductivities, but Cr₂O₃ at 3.4 times.", "An element's sites are numbered in the order in which the structure lists them.", "Wavevectors q are in the reciprocal axes of the conventional cell.", "The remaining notes are on the crystal's structure and ground state.", "Without a U, the gap in r²SCAN+rVV10 of a compound with moments on an open d shell can be several times too narrow.", "r²SCAN+rVV10 can choose the wrong magnetic order, or give one to a crystal that really has none."], "caution": "Some of these results are doubtful; see the notes after them.", "structure": {"cell": {"a": 6.158, "b": 12.076, "c": 8.488, "beta": 122.85}, "sites": [["K", "4e", 0.309, 0.1869, 0.5302], ["Mn", "2a", 0, 0, 0], ["P", "4e", 0.3476, 0.5364, 0.3634], ["S", "4e", 0.0645, 0.0791, 0.7427], ["S", "4e", 0.2145, 0.6701, 0.4305], ["S", "4e", 0.459, 0.0656, 0.263]], "relaxed_in": "r²SCAN+rVV10", "starting_structure": "a calculated one from the Materials Project"}, "values": {"conductivity_W_per_m_K": null}, "ground_state": {"method": "r²SCAN+rVV10", "program": "dft", "energy_above_hull_meV_per_atom": 0, "magnetic_order": "antiferromagnetic"}, "notes_on_the_results": {"notes": ["The conductivity isn't settled, since at 300 K the calculated widths of its phonons are on average 12.9% of their frequencies, and we trust this perturbation theory only up to 8%. The fitted force constants give no imaginary phonon.", "The solution itself came to 0.43 W/(m K), as a mean over directions. That and the figures below may be far off, and count as no values. In our tests, crystals that were too anharmonic mostly came out at 0.4 to 0.9 times their measured conductivities, but CuI at 4 times. The force constants were fitted to the forces in 36 randomly displaced supercells, with Born charges found by perturbation theory with PBEsol+U, on the crystal as relaxed in that, with a U of 3.9 eV on Mn.", "By direction, the solution came to 0.67 W/(m K) along a, 0.36 along b and 0.39 along c, and its principal values are 0.25, 0.36 and 0.67. The lowest lies 2° from the normal to a and b.", "The heat capacity is 1.50 MJ/(m³ K). In displacements as large as classical thermal motion's, the cubic forces are 18% of the harmonic ones. The strongest bonds set that figure, which says little of a loosely held atom. Over all the modes, most of which carry little heat, the phonons' widths are on average 12.9% of their frequencies. Four-phonon collisions make 30% of the scattering of those that carry the heat.", "Half of the heat is carried by phonons below 42 cm⁻¹, and nine tenths below 579, in a spectrum that reaches 636 and whose widest gap runs from 456 to 552. Half is carried by free paths of over 1.8 nm, in modes that hold 1.4% of the heat capacity. Half is carried by phonons that are faster than 1.7 km/s, and half by those that live longer than 1.1 ps. These medians follow whichever modes still carry the heat, so more scattering can raise them. Those figures are of the mean over directions. In the worst one, half of the heat is carried by modes that hold 0.56% of the heat capacity, and the carriers' velocities have a median component that way of 1.0 km/s, and their lifetimes a median of 1.3 ps. In the best, those are 1.7%, 1.4 km/s and 0.85 ps.", "By frequency, in steps of 100 cm⁻¹ from zero, the shares of the heat are 72, 12, 4, 0, 1, 3 and 8%. By branch, counted from the lowest at each wavevector, the first 6 carry 18, 18, 7, 7, 3 and 6%, and the other 60 together 41%.", "These are the 8 modes with the largest shares of the heat on this mesh of 315 wavevectors, each with its number of equivalent wavevectors, its frequency, speed and lifetime, and their joint share: branch 2 at q = (0, 1/5, 0), ×2, 12 cm⁻¹, 2.1 km/s, 18 ps, 3.3%; branch 2 at q = (0, 0, 1/7), ×2, 15 cm⁻¹, 2.6 km/s, 9.9 ps, 3.2%; branch 4 at q = (1/9, 0, 0), ×2, 33 cm⁻¹, 5.0 km/s, 2.3 ps, 2.7%; branch 1 at q = (0, 1/5, 1/7), ×4, 15 cm⁻¹, 1.6 km/s, 14 ps, 2.7%; branch 2 at q = (1/9, 1/5, −1/7), ×4, 22 cm⁻¹, 2.4 km/s, 5.8 ps, 2.5%; branch 3 at q = (0, 1/5, 0), ×2, 20 cm⁻¹, 3.3 km/s, 5.4 ps, 2.3%; branch 6 at q = (1/9, 1/5, −1/7), ×4, 41 cm⁻¹, 4.2 km/s, 1.5 ps, 2.0%; branch 1 at q = (1/9, 1/5, −1/7), ×4, 16 cm⁻¹, 1.9 km/s, 6.8 ps, 2.0%. The modes nearest Γ also stand for the longer waves that the mesh misses, so their shares, and those of the lowest frequencies, depend on the mesh. The four-phonon rates are sampled at random, so the lifetime and share of a mode that is scattered mostly that way can be far off.", "It would be 33% higher without four-phonon scattering, the same with one isotope of each element, and the same by relaxation times, which treat every collision as resisting the flow. Tunnelling between modes gives 53% of it, or 0.23 W/(m K), which is left out of the shares of the heat above. Our own correction for the longest sound waves, which phono3py's mesh samples poorly, gives 6% of the conductivity. In grains of 100 nm, whose walls scatter every phonon, it is 0.41 W/(m K), or 95% as much. That includes 0.23 W/(m K) of tunnelling, which was calculated again with the walls' scattering added to the modes' widths. Of the heat in those grains, tunnelling aside, half is carried below 46 cm⁻¹ and nine tenths below 583, and the lowest three branches carry 39%. With tunnelling, the conductivity within such a grain is 0.65 W/(m K) along a, 0.34 along b and 0.38 along c. Tunnelling isn't calculated again for the mean values without four-phonon scattering and with one isotope of each element, but is held at 0.23 W/(m K).", "By the fitted force constants, the lowest optical mode at Γ is 33 cm⁻¹, with 87% of its kinetic energy on S (32% on S2 and 28% on S1); and the lowest mode of the waves that double the cell, at q = (1/2, 0, 0), is 15 cm⁻¹, with 60% of its kinetic energy on S (22% on S2 and 19% on S1) and 35% on K. Under 40 cm⁻¹ the fit can be off by tens of cm⁻¹, and can hide a weak instability. A mode can be low because its atoms are heavy, so these shares needn't show which atom is held most loosely.", "At 300 K its phonons are strongly damped. Heat then also shifts their frequencies, which is left out, and can change the value by a third or more.", "In its harmonic spectrum, by frozen waves, a mode at Γ or on the zone's boundary is too soft, beside the calculation's noise, to be sure of its frequency or that it's real."]}, "run_times": {"this_property": ["Drawing of randomly displaced supercells: 2 s on 4 vCPUs (Intel Xeon).", "r²SCAN+rVV10 single point, 40 runs (spin-polarised): from 33 s (132 atoms, 2 k-points) to 5.1 min (220 atoms, 2×2×2 k-mesh) on 16 vCPUs (AMD EPYC), summing to 57 min.", "PBEsol+U single point, 2 runs (44 atoms, spin-polarised): 11 s (12 k-points) and 21 s (45 k-points) on 16 vCPUs (AMD EPYC).", "PBEsol+U relaxation (44 atoms, 12 k-points, spin-polarised, 9 steps): 33 s on 16 vCPUs (AMD EPYC).", "PBEsol+U single point with band energies, 2 runs (44 atoms, 45 k-points, spin-polarised): 54 s (bands at 31 k-points) and 67 s (bands at 40 k-points) on 16 vCPUs (AMD EPYC).", "PBEsol+U DFPT permittivity and Born charges with their ground state (44 atoms, 20 k-points, further k-points of its own for the field's response, spin-polarised): 4.2 min on 16 vCPUs (AMD EPYC).", "phono3py and FourPhonon, phonon Boltzmann transport with three-phonon scattering and randomly sampled four-phonon processes, after a fit of force constants to given forces (22 atoms, 315 three-phonon q-points): 7.5 min on 16 vCPUs (AMD EPYC).", "Together these used 19 vCPU-hours."]}}